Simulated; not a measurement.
{"material": "amorphous Sb₅₇Ge₁₃Se₃₀", "family": "selector and phase-change alloys", "design": {"base": "Sb", "second": "Ge", "second_percent": 13, "third": "Se", "third_percent": 30, "fourth": null, "fourth_percent": 0}, "nominal_atomic_percent": {"Ge": 13.0, "Sb": 57.0, "Se": 30.0}, "method": "One cell of this glass, which learned potentials quenched from the melt and DFT then relaxed. One cell's values scatter about the glass's. The melts were cooled under a load, which was chosen to bring six trial glasses near their measured densities. So fast a quench leaves more disorder than a real glass has, and the composition may really crystallise or unmix. VASP then calculated the cells in r²SCAN+rVV10 at one k-point, without spin. A cell counts as relaxed if no force is over 0.15 eV/Å. A learned potential proposes how the ions follow a strain or a field, and directions in which it slides are pinned. That can leave one cell's modulus a fifth too high. The moduli are Voigt's averages, an upper bound. Neighbours are counted within 0.4 Å of the sum of their covalent radii but not across four-membered rings, and their means are over the atoms. The mean bond length averages each kind of bond's median. The formation energy is from the elements' crystals and molecules, whose runs had their own cutoff and k-meshes, with no correction. The electrons' responses are plain r²SCAN's. The spectrum is of independent electrons on a finer mesh, with the empty bands raised by HSE06's shift. Tauc's line is fitted where α is 100,000 to 400,000 per cm. The index is at 1550 nm, from that spectrum alone. The index leaves out the defects' absorption, below the Tauc gap or under 0.25 eV in r²SCAN. A nearly gapless cell's index can be a fifth from the others'.", "check_against_measurements": {"summary": "Against measurements on chalcogenide films and glasses, this method's mean error, and its root-mean-square error in a change, were: density 3% low and 4% (32 cases, and 1 with no value); Young's modulus 14% low and 20% (32 cases); index 7% high and 11% (18 cases); dielectric constant κ 4% high and 24% (8 cases, and 2 with no value); Tauc gap 22% low and 29% (27 cases). Over amorphous materials of all sorts, they were 1% high and 2% for 50 bond lengths, and 1% high and 13% for 53 coordination numbers. Between like materials the Tauc gap did no better than predicting no change. There were too few cases to judge dielectric constant κ. No formation energy or thermal conductivity was compared.", "properties": {"density": {"bar": "met", "least_change_taken_as_resolved": "10%"}, "Young's modulus": {"bar": "missed, with an error in a change of 20%, against a bar of 13% and 44% for predicting no change", "least_change_taken_as_resolved": "22%"}, "refractive index": {"bar": "missed, with an error in a change of 11%, against a bar of 3.5% and 22% for predicting no change", "least_change_taken_as_resolved": "13%"}, "mean bond length": {"bar": "missed, with an error in a change of 2.7% among films, against a bar of 2% and 22% for predicting no change", "least_change_taken_as_resolved": "4%"}, "mean coordination number": {"bar": "missed, with an error in a change of 13% (15% among films), against a bar of 10% and 69% for predicting no change", "least_change_taken_as_resolved": "17%"}}, "failed": {"Tauc gap, between like materials": "an error in a change of 29%, against a bar of 9% and 24% for predicting no change"}}, "atoms_in_the_cell": {"Ge": 13, "Sb": 56, "Se": 30}, "density_g_per_cm3": 5.729, "mean_coordination": 3.01, "mean_bond_length_angstrom": 2.753, "formation_energy_ev_per_atom": -0.024, "failures": ["It gave no elastic constants. The learned potential, which proposes the ions' moves, kept sliding into other minima."], "structure_from_the_learned_potential": {"cubic_cell_side_angstrom": 14.232, "positions_angstrom": {"Ge": [[6.394, 10.32, 2.406], [8.985, 9.222, 0.034], [8.678, 7.476, 2.973], [2.088, 7.327, 7.45], [4.172, 10.284, 8.854], [0.5, 3.752, 8.069], [12.804, 1.154, 0.382], [0.441, 1.415, 8.924], [13.362, 8.009, 1.406], [4.008, 4.321, 7.693], [3.876, 12.798, 0.957], [14.097, 11.469, 1.437], [2.027, 11.987, 12.066]], "Sb": [[6.463, 1.709, 12.738], [11.015, 5.791, 9.354], [10.689, 10.016, 10.398], [13.184, 3.293, 3.737], [2.925, 1.331, 4.441], [11.271, 6.854, 4.13], [11.264, 12.688, 8.225], [2.094, 12.879, 5.096], [5.985, 6.408, 0.311], [1.804, 4.355, 0.97], [5.187, 1.0, 6.306], [7.678, 3.697, 8.784], [10.079, 4.344, 5.314], [12.024, 6.735, 13.724], [8.9, 6.363, 7.378], [2.775, 8.09, 2.095], [1.362, 13.304, 7.867], [13.63, 6.742, 5.907], [5.639, 7.146, 6.013], [9.064, 1.991, 6.935], [8.5, 13.381, 7.731], [11.641, 11.844, 5.453], [11.764, 4.999, 1.838], [3.754, 2.635, 13.556], [13.926, 10.615, 6.657], [5.351, 9.551, 11.139], [12.05, 1.213, 8.196], [9.993, 8.872, 6.328], [0.703, 1.802, 11.557], [5.481, 3.618, 1.438], [6.301, 1.381, 9.885], [10.674, 1.852, 3.606], [5.756, 10.032, 6.721], [3.899, 4.838, 11.687], [8.136, 10.175, 8.317], [9.137, 0.842, 14.158], [7.491, 1.373, 4.587], [12.375, 8.476, 7.87], [13.228, 4.127, 11.347], [13.009, 9.683, 12.122], [13.615, 13.558, 4.175], [4.09, 12.986, 8.785], [6.942, 11.933, 10.708], [4.932, 0.404, 2.637], [5.802, 13.151, 13.206], [3.739, 2.685, 9.751], [14.059, 11.914, 10.57], [10.068, 14.224, 11.486], [12.915, 14.084, 12.24], [9.245, 3.619, 1.745], [12.104, 9.556, 3.202], [9.278, 11.568, 12.362], [7.449, 7.641, 9.656], [0.654, 1.791, 2.008], [8.316, 12.866, 4.899], [5.437, 12.616, 4.913]], "Se": [[9.366, 9.921, 2.412], [0.929, 9.372, 0.509], [8.873, 6.719, 0.609], [3.349, 6.926, 14.067], [9.532, 7.757, 11.239], [2.015, 4.267, 6.312], [11.173, 14.068, 1.569], [3.805, 10.767, 2.23], [6.43, 5.341, 12.133], [12.479, 4.452, 7.301], [13.443, 1.294, 5.938], [7.747, 12.99, 0.77], [11.548, 2.961, 13.703], [0.58, 6.372, 2.551], [3.273, 7.977, 5.341], [1.955, 9.484, 8.754], [6.157, 7.885, 3.221], [9.757, 3.737, 10.393], [3.546, 4.455, 2.962], [12.193, 11.203, 14.089], [1.595, 13.083, 0.023], [3.453, 13.713, 11.238], [0.11, 5.758, 13.024], [0.901, 5.279, 9.796], [3.191, 10.026, 12.584], [5.652, 4.131, 6.056], [0.31, 9.103, 4.591], [4.311, 6.588, 8.536], [7.98, 4.772, 3.794], [6.524, 9.56, 0.032]]}}, "structure_relaxed_by_dft": {"cubic_cell_side_angstrom": 14.321, "positions_angstrom": {"Ge": [[6.027, 10.211, 3.075], [8.729, 9.424, 0.272], [8.66, 7.646, 3.227], [2.02, 7.468, 7.633], [4.239, 10.518, 9.169], [0.474, 3.82, 8.084], [13.134, 1.27, 0.214], [0.259, 1.45, 8.842], [13.53, 8.028, 1.411], [3.971, 4.435, 7.671], [4.033, 11.844, 0.69], [14.206, 11.437, 1.345], [2.001, 12.226, 12.283]], "Sb": [[6.71, 1.969, 12.754], [11.062, 5.914, 9.444], [10.801, 10.032, 10.539], [13.317, 3.2, 3.867], [3.049, 1.192, 4.27], [11.305, 6.798, 4.116], [11.484, 12.863, 8.055], [2.168, 12.864, 5.178], [5.972, 6.529, 0.006], [1.806, 4.471, 0.959], [5.654, 1.439, 6.116], [7.658, 3.887, 9.126], [10.004, 4.047, 5.509], [12.051, 6.749, 13.898], [8.919, 6.407, 7.448], [3.116, 7.8, 2.41], [1.326, 13.395, 7.964], [13.679, 6.854, 5.892], [5.55, 7.232, 5.939], [8.459, 2.102, 7.035], [8.665, 13.501, 7.691], [11.642, 12.032, 5.206], [11.961, 4.988, 1.897], [4.03, 2.573, 13.7], [13.881, 10.796, 6.552], [5.527, 9.657, 11.438], [12.079, 1.299, 7.72], [9.889, 8.953, 6.293], [0.574, 1.738, 11.479], [5.602, 3.902, 1.391], [6.341, 1.434, 9.97], [10.799, 1.782, 3.633], [5.815, 10.191, 6.996], [3.828, 4.753, 11.73], [8.343, 10.356, 8.347], [9.506, 0.901, 14.073], [7.216, 0.978, 3.702], [12.319, 8.617, 7.806], [13.237, 4.102, 11.395], [13.179, 9.673, 12.23], [13.865, 13.424, 3.909], [4.096, 13.251, 8.954], [7.053, 12.08, 11.029], [4.84, 0.11, 2.336], [6.068, 13.536, 13.42], [3.762, 2.673, 9.689], [14.265, 11.908, 10.603], [10.306, 14.174, 11.299], [13.035, 13.995, 12.228], [9.432, 3.582, 1.76], [12.181, 9.472, 3.27], [9.489, 11.645, 12.53], [7.471, 7.855, 9.705], [0.824, 1.81, 2.172], [8.269, 12.771, 4.906], [5.459, 12.684, 5.593]], "Se": [[9.421, 10.036, 2.573], [0.959, 9.35, 0.511], [8.926, 6.91, 0.894], [3.369, 6.999, 14.173], [9.578, 7.767, 11.3], [1.983, 4.308, 6.307], [11.43, 14.255, 1.374], [3.501, 10.551, 2.793], [6.348, 5.395, 11.943], [12.59, 4.607, 7.327], [13.866, 1.152, 5.748], [8.099, 13.227, 0.752], [11.677, 3.009, 13.666], [0.462, 6.219, 2.522], [3.145, 7.987, 5.413], [2.014, 9.684, 8.832], [5.835, 7.621, 3.164], [9.864, 3.78, 10.482], [3.591, 4.618, 2.91], [12.233, 11.204, 14.125], [1.483, 13.064, 0.203], [3.482, 13.933, 11.463], [0.011, 5.806, 13.039], [0.964, 5.241, 9.888], [3.267, 10.299, 12.858], [5.59, 4.375, 5.931], [0.299, 9.23, 4.583], [4.243, 6.69, 8.557], [8.107, 4.604, 3.822], [6.279, 10.022, 0.599]]}}, "run_times": ["melt and quench on a learned NEP in LAMMPS, and an anneal on PET-MAD-S 1.6, 6 runs (99 to 101 atoms): 774 to 1,095 s each on 4 vCPUs (AMD EPYC, Intel Xeon).", "r²SCAN+rVV10 relaxation in VASP, 6 runs (99 to 101 atoms): 486 to 2,569 s each on 16 vCPUs (AMD EPYC, Intel Xeon).", "r²SCAN response to a field in VASP, with no result, 3 runs: 61 to 10,205 s each on 16 vCPUs (AMD EPYC, Intel Xeon).", "r²SCAN+rVV10 elastic constants in VASP, 5 runs (99 to 101 atoms): 647 to 1,215 s each on 16 vCPUs (AMD EPYC, Intel Xeon).", "HSE06 levels in VASP, 4 runs (99 to 101 atoms): 134 to 347 s each on 16 vCPUs (AMD EPYC, Intel Xeon).", "r²SCAN optical spectrum in VASP, 4 runs (99 to 101 atoms): 450 to 1,017 s each on 16 vCPUs (AMD EPYC).", "r²SCAN response to a field in VASP (101 atoms): 7,781 s on 16 vCPUs (AMD EPYC).", "r²SCAN+rVV10 elastic constants in VASP, with no result: 288 s on 16 vCPUs (AMD EPYC)."]}